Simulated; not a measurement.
{"series": "desorption of a radical, as the reaction changes (crystal: InN; face: (0001); cover of the other sites: H; other atom's group: H; at a surface In atom, with one top atom in four uncovered)", "what_changes": "the reaction", "about": "These values are gathered from the members' own records, and the series may have further members that aren't given here. A pair of members is compared in the methods that have both. The methods disagree on it if two put it in opposite orders, each by more than any stated margin, and it's otherwise too close to tell if one is within that margin. Signs are counted likewise. A percentage is null where the mean size is within the margin. Agreement between methods doesn't show that they're right.", "quantities": [{"quantity": "the desorption energy, in eV", "methods_and_checks": ["Plane-wave PAW DFT on slabs in the DFT code, with no zero-point terms. A learned potential proposed the structures, r²SCAN+rVV10 converged them, and any other method is a single point on those. Too few measurements were found to check this sort of step. Against the measured barrier to methyl's desorption from GaAs(001), whose face and coverage needn't be ours, r²SCAN+rVV10 was 0.37 eV too low (19% of its size). On the same structures the error was 0.26 eV (13%) in HSE06-D3(BJ), 0.36 eV (18%) in rev-vdW-DF2, 0.74 eV (38%) in RPBE. RPBE has no dispersion term, so can put a state that dispersion binds, as it does a large adsorbed molecule, far too high. The methods' agreement is therefore also counted without it."], "members": [{"member": "CH₃* → CH₃(g)", "r²SCAN+rVV10": 2.2, "HSE06-D3(BJ)": 2.4, "rev-vdW-DF2": 2.22, "RPBE": 1.9}, {"member": "Cl* → Cl(g)", "r²SCAN+rVV10": 3.76, "HSE06-D3(BJ)": 3.8, "rev-vdW-DF2": 3.56, "RPBE": 3.27}, {"member": "C₂H₅* → C₂H₅(g)", "r²SCAN+rVV10": 2.1, "HSE06-D3(BJ)": 2.28, "rev-vdW-DF2": 2.06, "RPBE": 1.47}, {"member": "H* → H(g)", "r²SCAN+rVV10": 2.53, "HSE06-D3(BJ)": 2.52, "rev-vdW-DF2": 2.5, "RPBE": 2.33}], "agreement": {"margin": 0.03, "all methods but RPBE": {"on_each_member's_sign": {"agree": 4, "disagree": 0}, "on_each_pair's_order": {"agree": 6, "disagree": 0}}, "all methods": {"on_each_member's_sign": {"agree": 4, "disagree": 0}, "on_each_pair's_order": {"agree": 6, "disagree": 0}}, "HSE06-D3(BJ) against r²SCAN+rVV10": {"on_each_member's_sign": {"agree": 4, "disagree": 0}, "on_each_pair's_order": {"agree": 6, "disagree": 0}, "mean_difference": 0.102, "mean_absolute_difference_as_percent_of_the_mean_size": 4.1, "mean_absolute_difference_in_changes_between_members_as_percent_of_their_mean_size": 14.5}, "rev-vdW-DF2 against r²SCAN+rVV10": {"on_each_member's_sign": {"agree": 4, "disagree": 0}, "on_each_pair's_order": {"agree": 6, "disagree": 0}, "mean_difference": -0.0625, "mean_absolute_difference_as_percent_of_the_mean_size": 2.7, "mean_absolute_difference_in_changes_between_members_as_percent_of_their_mean_size": 12.6}, "RPBE against r²SCAN+rVV10": {"on_each_member's_sign": {"agree": 4, "disagree": 0}, "on_each_pair's_order": {"agree": 6, "disagree": 0}, "mean_difference": -0.405, "mean_absolute_difference_as_percent_of_the_mean_size": 15.3, "mean_absolute_difference_in_changes_between_members_as_percent_of_their_mean_size": 27.9}}}]}